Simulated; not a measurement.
{"series": "On fluorides and fluorinated surfaces, Si(CH₃)₃(NMe₂) hands one NMe₂ to a metal atom, and leaves with one of the surface's halogen atoms", "what_changes": "the surface", "about": "These values are gathered from the members' own records, and the series may have further members that aren't given here. A pair of members is compared in the methods that have both. The methods disagree on it if two put it in opposite orders, each by more than any stated margin, and it's otherwise too close to tell if one is within that margin. Signs are counted likewise. A percentage is null where the mean size is within the margin. Agreement between methods doesn't show that they're right.", "quantities": [{"quantity": "the barrier from the lowest earlier minimum on the surface to the saddle, in eV", "methods_and_checks": [{"for": ["HfF₄(100)", "InF₃(01-12)", "LiF(100)", "MgF₂(110)", "ScF₃(100) at its fivefold site", "ZnF₂(110)", "amorphous AlOF", "amorphous Al₂O₃ with 7.2 F per nm²", "amorphous HfF₄", "amorphous HfO₂ with 6.7 F per nm²", "fluorinated bixbyite In₂O₃(111), with 3.4 F per nm²", "fluorinated monoclinic HfO₂(-111), with 18.3 F per nm²", "fluorinated monoclinic ZrO₂(-111), with 18.0 F per nm²", "fluorinated wurtzite ZnO(10-10), with 11.9 F per nm²", "fluorinated α-Al₂O₃(0001), with 10.2 F per nm²", "fluorinated α-Al₂O₃(0001), with 15.3 F per nm²", "fluorinated β-Ga₂O₃(010), with 11.6 F per nm²", "α-AlF₃(01-12) at its fivefold site", "α-AlF₃(01-12) at its sixfold site", "α-AlF₃(01-12) with one added AlF₃ unit", "β-ZrF₄(100)", "β-ZrF₄(100) with one added ZrF₄ unit"], "about": "A model of a step in thermal atomic layer etching. Materials and reagents are varied systematically, so this pair needn't be a known or workable etch. A star marks what is bound to the surface. Each gas is the one written molecule, though some would condense or form dimers, as those of Al and Ga do strongly. Plane-wave PAW DFT on slabs in the DFT code, with no zero-point terms. A learned potential proposed the structures, r²SCAN+rVV10 converged them, and any other method is a single point on those. This sort missed our check against the temperatures at which chlorosilanes begin to exchange Cl for F on fluoride powders, which tests only an order. Over 14 cases, the path's highest point over the free reagent in r²SCAN+rVV10 put 16 of 22 like pairs (73%) in the measured order, where the mark was 75% and chance gives 50%. No other reagent or sort of surface was tested. Si(CH₃)₄, which doesn't react, lay above SiCl₄ on 5 of the 5 fluorides that have both values, where the mark was 5 of 6. No single step's measured barrier was found. RPBE has no dispersion term, so can put a state that dispersion binds, as it does a large adsorbed molecule, far too high. The methods' agreement is therefore also counted without it. A search with twice the effort and another seed led DFT to a highest saddle or a product over 0.1 eV lower in 8 of 28 repeated cases (by up to 1.19 eV), and to another sort of outcome in 3. On bare oxides alone, it found a lower one in 4 of 7. "}, {"for": ["amorphous SiO₂ with 4.1 F per nm²", "α-cristobalite SiO₂(101) with 4.9 F per nm²", "β-Si₃N₄(0001) with 6.0 F and 6.0 NH per nm²"], "about": "A model of a step in thermal atomic layer etching. Materials and reagents are varied systematically, so this pair needn't be a known or workable etch. A star marks what is bound to the surface. Each gas is the one written molecule, though some would condense or form dimers, as those of Al and Ga do strongly. Plane-wave PAW DFT on slabs in the DFT code, with no zero-point terms. A learned potential proposed the structures, r²SCAN+rVV10 converged them, and any other method is a single point on those. This sort missed our check against the temperatures at which chlorosilanes begin to exchange Cl for F on fluoride powders, which tests only an order. Over 14 cases, the path's highest point over the free reagent in r²SCAN+rVV10 put 16 of 22 like pairs (73%) in the measured order, where the mark was 75% and chance gives 50%. No other reagent or sort of surface was tested. Si(CH₃)₄, which doesn't react, lay above SiCl₄ on 5 of the 5 fluorides that have both values, where the mark was 5 of 6. No single step's measured barrier was found. RPBE has no dispersion term, so can put a state that dispersion binds, as it does a large adsorbed molecule, far too high. The methods' agreement is therefore also counted without it. A value “on a cluster” is a hybrid's on the slab, corrected to the named method on a cluster that is cut from it, and so isn't independent of that hybrid's. A search with twice the effort and another seed led DFT to a highest saddle or a product over 0.1 eV lower in 8 of 28 repeated cases (by up to 1.19 eV), and to another sort of outcome in 3. On bare oxides alone, it found a lower one in 4 of 7. "}], "members": [{"member": "HfF₄(100)", "note": "F* + Si(CH₃)₃(NMe₂) → NMe₂* + SiF(CH₃)₃. NMe₂ is dimethylamide. Si goes to a terminal F of the same Hf atom. Its own record lists a doubt.", "r²SCAN+rVV10": 1.46, "HSE06-D3(BJ)": 1.4, "rev-vdW-DF2": 1.37, "RPBE": 1.18, "ωB97M-V": 1.51}, {"member": "InF₃(01-12)", "note": "F* + Si(CH₃)₃(NMe₂) → NMe₂* + SiF(CH₃)₃. NMe₂ is dimethylamide. Si goes to a bridging F of the same In atom. Its own record lists a doubt.", "r²SCAN+rVV10": 0.88, "HSE06-D3(BJ)": 0.85, "rev-vdW-DF2": 0.81, "RPBE": 0.87}, {"member": "LiF(100)", "note": "No reliable value was found."}, {"member": "MgF₂(110)", "note": "F* + Si(CH₃)₃(NMe₂) → NMe₂* + SiF(CH₃)₃. NMe₂ is dimethylamide. Si goes to a bridging F that isn't bonded to that Mg atom. In r²SCAN+rVV10 this path's own products lie 1.0 eV above the saddle.", "r²SCAN+rVV10": 1.79, "HSE06-D3(BJ)": 1.82, "rev-vdW-DF2": 1.75, "RPBE": 1.87, "ωB97M-V": 1.82}, {"member": "ScF₃(100) at its fivefold site", "note": "F* + Si(CH₃)₃(NMe₂) → NMe₂* + SiF(CH₃)₃. NMe₂ is dimethylamide. Si goes to a terminal F that isn't bonded to that Sc atom. In r²SCAN+rVV10 this path's own products lie 0.6 eV above the saddle. Its own record lists a doubt.", "r²SCAN+rVV10": 1.88, "HSE06-D3(BJ)": 1.95, "rev-vdW-DF2": 1.84, "RPBE": 1.95, "ωB97M-V": 1.94}, {"member": "ZnF₂(110)", "note": "F* + Si(CH₃)₃(NMe₂) → NMe₂* + SiF(CH₃)₃. NMe₂ is dimethylamide. Si goes to a bridging F that isn't bonded to that Zn atom. In r²SCAN+rVV10 this path's own products lie 0.3 eV above the saddle. Its own record lists a doubt.", "r²SCAN+rVV10": 1.44, "HSE06-D3(BJ)": 1.46, "rev-vdW-DF2": 1.42, "RPBE": 1.56}, {"member": "amorphous AlOF", "note": "F* + Si(CH₃)₃(NMe₂) → NMe₂* + SiF(CH₃)₃. NMe₂ is dimethylamide. Si goes to a bridging F of the same Al atom. No path was converged up to one of its minima, so a higher saddle may lie there. Its starting surface lies 0.2 eV above its lowest form. Its own record lists a doubt. It counts from the gas bound at another site.", "r²SCAN+rVV10": 3.25, "HSE06-D3(BJ)": 3.27, "rev-vdW-DF2": 3.29, "RPBE": 3.88, "ωB97M-V": 3.25}, {"member": "amorphous Al₂O₃ with 7.2 F per nm²", "note": "F* + Si(CH₃)₃(NMe₂) → NMe₂* + SiF(CH₃)₃. NMe₂ is dimethylamide. Si goes to a terminal F of the same Al atom. The path starts after a move of one of the surface's F, whose barrier is unknown. In r²SCAN+rVV10 this path's own products lie 0.1 eV above the saddle. No path was converged up to one of its minima, so a higher saddle may lie there. It's on the prepared surface, which can rebuild to a lower form. Its own record lists a doubt. It counts from the gas bound at another site.", "r²SCAN+rVV10": 1.57, "HSE06-D3(BJ)": 1.62, "rev-vdW-DF2": 1.6, "RPBE": 1.52, "ωB97M-V": 1.65}, {"member": "amorphous HfF₄", "note": "F* + Si(CH₃)₃(NMe₂) → NMe₂* + SiF(CH₃)₃. NMe₂ is dimethylamide. Si goes to a terminal F of the same Hf atom. Its own record lists a doubt.", "r²SCAN+rVV10": 1.4, "HSE06-D3(BJ)": 1.38, "rev-vdW-DF2": 1.33, "RPBE": 1.39, "ωB97M-V": 1.42}, {"member": "amorphous HfO₂ with 6.7 F per nm²", "note": "F* + Si(CH₃)₃(NMe₂) → NMe₂* + SiF(CH₃)₃. NMe₂ is dimethylamide. Si goes to a terminal F of the same Hf atom. No path was converged up to one of its minima, so a higher saddle may lie there. The whole face can rebuild to a lower form. Its starting surface lies 0.2 eV above its lowest form. Its own record lists a doubt. It counts from the gas bound at another site.", "r²SCAN+rVV10": 1.61, "HSE06-D3(BJ)": 1.78, "rev-vdW-DF2": 1.53, "RPBE": 1.05, "ωB97M-V": 1.69}, {"member": "amorphous SiO₂ with 4.1 F per nm²", "note": "F* + Si(CH₃)₃(NMe₂) → NMe₂* + SiF(CH₃)₃. NMe₂ is dimethylamide. Si goes to a terminal F of the same Si atom. No path was converged up to one of its minima, so a higher saddle may lie there. It's on the prepared surface, which can rebuild to a lower form. Its own record lists a doubt.", "r²SCAN+rVV10": 1.08, "CCSD(T) on a cluster": 1.2, "HSE06-D3(BJ)": 1.24, "rev-vdW-DF2": 1.09, "RPBE": 1.32, "ωB97M-V": 1.08}, {"member": "fluorinated bixbyite In₂O₃(111), with 3.4 F per nm²", "note": "F* + Si(CH₃)₃(NMe₂) → NMe₂* + SiF(CH₃)₃. NMe₂ is dimethylamide. Si goes to a bridging F of the same In atom. No path was converged up to one of its minima, so a higher saddle may lie there. Its own record lists a doubt. It counts from the gas bound at another site.", "r²SCAN+rVV10": 2.1, "HSE06-D3(BJ)": 2.11, "rev-vdW-DF2": 2.03, "RPBE": 2.19}, {"member": "fluorinated monoclinic HfO₂(-111), with 18.3 F per nm²", "note": "No reliable value was found."}, {"member": "fluorinated monoclinic ZrO₂(-111), with 18.0 F per nm²", "note": "No reliable value was found."}, {"member": "fluorinated wurtzite ZnO(10-10), with 11.9 F per nm²", "note": "F* + Si(CH₃)₃(NMe₂) → NMe₂* + SiF(CH₃)₃. NMe₂ is dimethylamide. Si goes to a bridging F of the same Zn atom. The total spin changes on the way. No path was converged up to one of its minima, so a higher saddle may lie there. It's on the prepared surface, which can rebuild to a lower form. The gap all but closes on the way. Its own record lists a doubt. It counts from the gas bound at another site.", "r²SCAN+rVV10": 1.47, "HSE06-D3(BJ)": 1.56, "rev-vdW-DF2": 1.52, "RPBE": 1.96}, {"member": "fluorinated α-Al₂O₃(0001), with 10.2 F per nm²", "note": "F* + Si(CH₃)₃(NMe₂) → NMe₂* + SiF(CH₃)₃. NMe₂ is dimethylamide. Si goes to a terminal F of the same Al atom. In r²SCAN+rVV10 this path's own products lie 0.1 eV above the saddle. It's on the prepared surface, which can rebuild to a lower form. Its own record lists a doubt.", "r²SCAN+rVV10": 1.24, "HSE06-D3(BJ)": 1.22, "rev-vdW-DF2": 1.18, "RPBE": 1.2, "ωB97M-V": 1.25}, {"member": "fluorinated α-Al₂O₃(0001), with 15.3 F per nm²", "note": "F* + Si(CH₃)₃(NMe₂) → NMe₂* + SiF(CH₃)₃. NMe₂ is dimethylamide. Si goes to a bridging F of the same Al atom. The path also pulls the metal atom from its site. In r²SCAN+rVV10 this path's own products lie 0.4 eV above the saddle. No path was converged up to one of its minima, so a higher saddle may lie there. Its path ends far above the lowest product."}, {"member": "fluorinated β-Ga₂O₃(010), with 11.6 F per nm²", "note": "F* + Si(CH₃)₃(NMe₂) → NMe₂* + SiF(CH₃)₃. NMe₂ is dimethylamide. Si goes to a bridging F of the same Ga atom. It's on the prepared surface, which can rebuild to a lower form. Its own record lists a doubt.", "r²SCAN+rVV10": 1.03, "HSE06-D3(BJ)": 0.97, "rev-vdW-DF2": 1.03, "RPBE": 1.08}, {"member": "α-AlF₃(01-12) at its fivefold site", "note": "F* + Si(CH₃)₃(NMe₂) → NMe₂* + SiF(CH₃)₃. NMe₂ is dimethylamide. Si goes to a terminal F that isn't bonded to that Al atom. In r²SCAN+rVV10 this path's own products lie 1.1 eV above the saddle. Its own record lists a doubt.", "r²SCAN+rVV10": 1.46, "HSE06-D3(BJ)": 1.49, "rev-vdW-DF2": 1.37, "RPBE": 1.3, "ωB97M-V": 1.5}, {"member": "α-AlF₃(01-12) at its sixfold site", "note": "F* + Si(CH₃)₃(NMe₂) → NMe₂* + SiF(CH₃)₃. NMe₂ is dimethylamide. Si goes to a terminal F of the same Al atom. The path starts after a move of one of the surface's F, whose barrier is unknown. In r²SCAN+rVV10 this path's own products lie 0.7 eV above the saddle. Its own record lists a doubt. It counts from the gas bound at another site.", "r²SCAN+rVV10": 1.07, "HSE06-D3(BJ)": 1.07, "rev-vdW-DF2": 0.92, "RPBE": 0.72, "ωB97M-V": 1.08}, {"member": "α-AlF₃(01-12) with one added AlF₃ unit", "note": "F* + Si(CH₃)₃(NMe₂) → NMe₂* + SiF(CH₃)₃. NMe₂ is dimethylamide. Si goes to a bridging F of the same Al atom. In r²SCAN+rVV10 this path's own products lie 1.1 eV above the saddle. Its path ends far above the lowest product."}, {"member": "α-cristobalite SiO₂(101) with 4.9 F per nm²", "note": "F* + Si(CH₃)₃(NMe₂) → NMe₂* + SiF(CH₃)₃. NMe₂ is dimethylamide. Si goes to a terminal F of the same Si atom.", "r²SCAN+rVV10": 1.2, "CCSD(T) on a cluster": 1.27, "HSE06-D3(BJ)": 1.21, "rev-vdW-DF2": 1.19, "RPBE": 1.82, "ωB97M-V": 1.21}, {"member": "β-Si₃N₄(0001) with 6.0 F and 6.0 NH per nm²", "note": "F* + Si(CH₃)₃(NMe₂) → NMe₂* + SiF(CH₃)₃. NMe₂ is dimethylamide. Si goes to a terminal F of the same Si atom. Its own record lists a doubt.", "r²SCAN+rVV10": 2.19, "CCSD(T) on a cluster": 2.2, "HSE06-D3(BJ)": 2.29, "rev-vdW-DF2": 2.17, "RPBE": 3.25, "ωB97M-V": 2.11}, {"member": "β-ZrF₄(100)", "note": "F* + Si(CH₃)₃(NMe₂) → NMe₂* + SiF(CH₃)₃. NMe₂ is dimethylamide. Si goes to a terminal F of the same Zr atom. Its own record lists a doubt.", "r²SCAN+rVV10": 1.45, "HSE06-D3(BJ)": 1.39, "rev-vdW-DF2": 1.36, "RPBE": 1.18, "ωB97M-V": 1.5}, {"member": "β-ZrF₄(100) with one added ZrF₄ unit", "note": "F* + Si(CH₃)₃(NMe₂) → NMe₂* + SiF(CH₃)₃. NMe₂ is dimethylamide. Si goes to a terminal F of the same Zr atom. Its starting surface lies 0.1 eV above its lowest form. Its own record lists a doubt. It counts from the gas bound at another site.", "r²SCAN+rVV10": 1.43, "HSE06-D3(BJ)": 1.37, "rev-vdW-DF2": 1.24, "RPBE": 1.12, "ωB97M-V": 1.51}], "agreement": {"margin": 0.03, "all methods but RPBE and CCSD(T) on a cluster": {"on_each_member's_sign": {"agree": 20, "disagree": 0}, "on_each_pair's_order": {"agree": 166, "disagree": 3, "too_close_to_tell": 21}}, "all methods": {"on_each_member's_sign": {"agree": 20, "disagree": 0}, "on_each_pair's_order": {"agree": 136, "disagree": 33, "too_close_to_tell": 21}}, "HSE06-D3(BJ) against r²SCAN+rVV10": {"on_each_member's_sign": {"agree": 20, "disagree": 0}, "on_each_pair's_order": {"agree": 169, "disagree": 0, "too_close_to_tell": 21}, "mean_difference": 0.0225, "mean_absolute_difference_as_percent_of_the_mean_size": 3.5, "mean_absolute_difference_in_changes_between_members_as_percent_of_their_mean_size": 14.5}, "rev-vdW-DF2 against r²SCAN+rVV10": {"on_each_member's_sign": {"agree": 20, "disagree": 0}, "on_each_pair's_order": {"agree": 169, "disagree": 2, "too_close_to_tell": 19}, "mean_difference": -0.048, "mean_absolute_difference_as_percent_of_the_mean_size": 3.9, "mean_absolute_difference_in_changes_between_members_as_percent_of_their_mean_size": 13.0}, "ωB97M-V against r²SCAN+rVV10": {"on_each_member's_sign": {"agree": 15, "disagree": 0}, "on_each_pair's_order": {"agree": 97, "disagree": 0, "too_close_to_tell": 8}, "mean_difference": 0.0293, "mean_absolute_difference_as_percent_of_the_mean_size": 2.5, "mean_absolute_difference_in_changes_between_members_as_percent_of_their_mean_size": 8.5}, "RPBE against r²SCAN+rVV10": {"on_each_member's_sign": {"agree": 20, "disagree": 0}, "on_each_pair's_order": {"agree": 137, "disagree": 32, "too_close_to_tell": 21}, "mean_difference": 0.0705, "mean_absolute_difference_as_percent_of_the_mean_size": 17.7, "mean_absolute_difference_in_changes_between_members_as_percent_of_their_mean_size": 79.9}, "CCSD(T) on a cluster against r²SCAN+rVV10": {"on_each_member's_sign": {"agree": 3, "disagree": 0}, "on_each_pair's_order": {"agree": 3, "disagree": 0}, "mean_difference": 0.0667, "mean_absolute_difference_as_percent_of_the_mean_size": 4.5, "mean_absolute_difference_in_changes_between_members_as_percent_of_their_mean_size": 9.9}}}, {"quantity": "the largest rise on the whole way from the reactants to the products, any desorption included, in eV", "methods_and_checks": [{"for": ["HfF₄(100)", "InF₃(01-12)", "LiF(100)", "MgF₂(110)", "ScF₃(100) at its fivefold site", "ZnF₂(110)", "amorphous AlOF", "amorphous Al₂O₃ with 7.2 F per nm²", "amorphous HfF₄", "amorphous HfO₂ with 6.7 F per nm²", "fluorinated bixbyite In₂O₃(111), with 3.4 F per nm²", "fluorinated monoclinic HfO₂(-111), with 18.3 F per nm²", "fluorinated monoclinic ZrO₂(-111), with 18.0 F per nm²", "fluorinated wurtzite ZnO(10-10), with 11.9 F per nm²", "fluorinated α-Al₂O₃(0001), with 10.2 F per nm²", "fluorinated α-Al₂O₃(0001), with 15.3 F per nm²", "fluorinated β-Ga₂O₃(010), with 11.6 F per nm²", "α-AlF₃(01-12) at its fivefold site", "α-AlF₃(01-12) at its sixfold site", "α-AlF₃(01-12) with one added AlF₃ unit", "β-ZrF₄(100)", "β-ZrF₄(100) with one added ZrF₄ unit"], "about": "A model of a step in thermal atomic layer etching. Materials and reagents are varied systematically, so this pair needn't be a known or workable etch. A star marks what is bound to the surface. Each gas is the one written molecule, though some would condense or form dimers, as those of Al and Ga do strongly. Plane-wave PAW DFT on slabs in the DFT code, with no zero-point terms. A learned potential proposed the structures, r²SCAN+rVV10 converged them, and any other method is a single point on those. This sort missed our check against the temperatures at which chlorosilanes begin to exchange Cl for F on fluoride powders, which tests only an order. Over 14 cases, the path's highest point over the free reagent in r²SCAN+rVV10 put 16 of 22 like pairs (73%) in the measured order, where the mark was 75% and chance gives 50%. No other reagent or sort of surface was tested. Si(CH₃)₄, which doesn't react, lay above SiCl₄ on 5 of the 5 fluorides that have both values, where the mark was 5 of 6. No single step's measured barrier was found. RPBE has no dispersion term, so can put a state that dispersion binds, as it does a large adsorbed molecule, far too high. The methods' agreement is therefore also counted without it. A search with twice the effort and another seed led DFT to a highest saddle or a product over 0.1 eV lower in 8 of 28 repeated cases (by up to 1.19 eV), and to another sort of outcome in 3. On bare oxides alone, it found a lower one in 4 of 7. "}, {"for": ["amorphous SiO₂ with 4.1 F per nm²", "α-cristobalite SiO₂(101) with 4.9 F per nm²", "β-Si₃N₄(0001) with 6.0 F and 6.0 NH per nm²"], "about": "A model of a step in thermal atomic layer etching. Materials and reagents are varied systematically, so this pair needn't be a known or workable etch. A star marks what is bound to the surface. Each gas is the one written molecule, though some would condense or form dimers, as those of Al and Ga do strongly. Plane-wave PAW DFT on slabs in the DFT code, with no zero-point terms. A learned potential proposed the structures, r²SCAN+rVV10 converged them, and any other method is a single point on those. This sort missed our check against the temperatures at which chlorosilanes begin to exchange Cl for F on fluoride powders, which tests only an order. Over 14 cases, the path's highest point over the free reagent in r²SCAN+rVV10 put 16 of 22 like pairs (73%) in the measured order, where the mark was 75% and chance gives 50%. No other reagent or sort of surface was tested. Si(CH₃)₄, which doesn't react, lay above SiCl₄ on 5 of the 5 fluorides that have both values, where the mark was 5 of 6. No single step's measured barrier was found. RPBE has no dispersion term, so can put a state that dispersion binds, as it does a large adsorbed molecule, far too high. The methods' agreement is therefore also counted without it. A value “on a cluster” is a hybrid's on the slab, corrected to the named method on a cluster that is cut from it, and so isn't independent of that hybrid's. A search with twice the effort and another seed led DFT to a highest saddle or a product over 0.1 eV lower in 8 of 28 repeated cases (by up to 1.19 eV), and to another sort of outcome in 3. On bare oxides alone, it found a lower one in 4 of 7. "}], "members": [{"member": "HfF₄(100)", "note": "F* + Si(CH₃)₃(NMe₂) → NMe₂* + SiF(CH₃)₃. NMe₂ is dimethylamide. Si goes to a terminal F of the same Hf atom. Its own record lists a doubt.", "r²SCAN+rVV10": 1.48, "HSE06-D3(BJ)": 1.4, "rev-vdW-DF2": 1.37, "RPBE": 1.44, "ωB97M-V": 1.57}, {"member": "InF₃(01-12)", "note": "F* + Si(CH₃)₃(NMe₂) → NMe₂* + SiF(CH₃)₃. NMe₂ is dimethylamide. Si goes to a bridging F of the same In atom. A rearrangement probably hides the desorption's cost, so it may be far too low. Its own record lists a doubt.", "r²SCAN+rVV10": 0.88, "HSE06-D3(BJ)": 0.85, "rev-vdW-DF2": 0.81, "RPBE": 1.35}, {"member": "LiF(100)", "note": "F* + Si(CH₃)₃(NMe₂) → NMe₂* + SiF(CH₃)₃. NMe₂ is dimethylamide. Si goes to a bridging F of the same Li atom. The path also pulls the metal atom from its site. In r²SCAN+rVV10 this path's own products lie 0.7 eV above the saddle. Its path ends far above the lowest product."}, {"member": "MgF₂(110)", "note": "F* + Si(CH₃)₃(NMe₂) → NMe₂* + SiF(CH₃)₃. NMe₂ is dimethylamide. Si goes to a bridging F that isn't bonded to that Mg atom. In r²SCAN+rVV10 this path's own products lie 1.0 eV above the saddle.", "r²SCAN+rVV10": 2.75, "HSE06-D3(BJ)": 2.72, "rev-vdW-DF2": 2.49, "RPBE": 2.13, "ωB97M-V": 2.73}, {"member": "ScF₃(100) at its fivefold site", "note": "F* + Si(CH₃)₃(NMe₂) → NMe₂* + SiF(CH₃)₃. NMe₂ is dimethylamide. Si goes to a terminal F that isn't bonded to that Sc atom. In r²SCAN+rVV10 this path's own products lie 0.6 eV above the saddle. Its path ends far above the lowest product."}, {"member": "ZnF₂(110)", "note": "F* + Si(CH₃)₃(NMe₂) → NMe₂* + SiF(CH₃)₃. NMe₂ is dimethylamide. Si goes to a bridging F that isn't bonded to that Zn atom. In r²SCAN+rVV10 this path's own products lie 0.3 eV above the saddle. Its rise runs up to a product that has a lower form."}, {"member": "amorphous AlOF", "note": "F* + Si(CH₃)₃(NMe₂) → NMe₂* + SiF(CH₃)₃. NMe₂ is dimethylamide. Si goes to a bridging F of the same Al atom. No path was converged up to one of its minima, so a higher saddle may lie there. Its starting surface lies 0.2 eV above its lowest form. Its own record lists a doubt. It counts from the gas bound at another site.", "r²SCAN+rVV10": 3.25, "HSE06-D3(BJ)": 3.27, "rev-vdW-DF2": 3.29, "RPBE": 3.88, "ωB97M-V": 3.25}, {"member": "amorphous Al₂O₃ with 7.2 F per nm²", "note": "F* + Si(CH₃)₃(NMe₂) → NMe₂* + SiF(CH₃)₃. NMe₂ is dimethylamide. Si goes to a terminal F of the same Al atom. The path starts after a move of one of the surface's F, whose barrier is unknown. In r²SCAN+rVV10 this path's own products lie 0.1 eV above the saddle. No path was converged up to one of its minima, so a higher saddle may lie there. It's on the prepared surface, which can rebuild to a lower form. Its path ends far above the lowest product."}, {"member": "amorphous HfF₄", "note": "F* + Si(CH₃)₃(NMe₂) → NMe₂* + SiF(CH₃)₃. NMe₂ is dimethylamide. Si goes to a terminal F of the same Hf atom. Its own record lists a doubt.", "r²SCAN+rVV10": 1.47, "HSE06-D3(BJ)": 1.38, "rev-vdW-DF2": 1.33, "RPBE": 1.39, "ωB97M-V": 1.51}, {"member": "amorphous HfO₂ with 6.7 F per nm²", "note": "F* + Si(CH₃)₃(NMe₂) → NMe₂* + SiF(CH₃)₃. NMe₂ is dimethylamide. Si goes to a terminal F of the same Hf atom. No path was converged up to one of its minima, so a higher saddle may lie there. The whole face can rebuild to a lower form. Its starting surface lies 0.2 eV above its lowest form. Its own record lists a doubt. It counts from the gas bound at another site.", "r²SCAN+rVV10": 1.61, "HSE06-D3(BJ)": 1.78, "rev-vdW-DF2": 1.53, "RPBE": 1.35, "ωB97M-V": 1.69}, {"member": "amorphous SiO₂ with 4.1 F per nm²", "note": "F* + Si(CH₃)₃(NMe₂) → NMe₂* + SiF(CH₃)₃. NMe₂ is dimethylamide. Si goes to a terminal F of the same Si atom. No path was converged up to one of its minima, so a higher saddle may lie there. It's on the prepared surface, which can rebuild to a lower form. Its own record lists a doubt.", "r²SCAN+rVV10": 1.08, "CCSD(T) on a cluster": 1.2, "HSE06-D3(BJ)": 1.24, "rev-vdW-DF2": 1.09, "RPBE": 1.85, "ωB97M-V": 1.08}, {"member": "fluorinated bixbyite In₂O₃(111), with 3.4 F per nm²", "note": "F* + Si(CH₃)₃(NMe₂) → NMe₂* + SiF(CH₃)₃. NMe₂ is dimethylamide. Si goes to a bridging F of the same In atom. No path was converged up to one of its minima, so a higher saddle may lie there. A rearrangement probably hides the desorption's cost, so it may be far too low. Its own record lists a doubt. It counts from the gas bound at another site.", "r²SCAN+rVV10": 2.1, "HSE06-D3(BJ)": 2.11, "rev-vdW-DF2": 2.03, "RPBE": 2.69}, {"member": "fluorinated monoclinic HfO₂(-111), with 18.3 F per nm²", "note": "No reliable value was found."}, {"member": "fluorinated monoclinic ZrO₂(-111), with 18.0 F per nm²", "note": "No reliable value was found."}, {"member": "fluorinated wurtzite ZnO(10-10), with 11.9 F per nm²", "note": "F* + Si(CH₃)₃(NMe₂) → NMe₂* + SiF(CH₃)₃. NMe₂ is dimethylamide. Si goes to a bridging F of the same Zn atom. The total spin changes on the way. No path was converged up to one of its minima, so a higher saddle may lie there. It's on the prepared surface, which can rebuild to a lower form. The gap all but closes on the way. Its own record lists a doubt. It counts from the gas bound at another site.", "r²SCAN+rVV10": 1.47, "HSE06-D3(BJ)": 1.56, "rev-vdW-DF2": 1.52, "RPBE": 1.96}, {"member": "fluorinated α-Al₂O₃(0001), with 10.2 F per nm²", "note": "F* + Si(CH₃)₃(NMe₂) → NMe₂* + SiF(CH₃)₃. NMe₂ is dimethylamide. Si goes to a terminal F of the same Al atom. In r²SCAN+rVV10 this path's own products lie 0.1 eV above the saddle. It's on the prepared surface, which can rebuild to a lower form. Its own record lists a doubt.", "r²SCAN+rVV10": 1.37, "HSE06-D3(BJ)": 1.23, "rev-vdW-DF2": 1.18, "RPBE": 1.4, "ωB97M-V": 1.39}, {"member": "fluorinated α-Al₂O₃(0001), with 15.3 F per nm²", "note": "F* + Si(CH₃)₃(NMe₂) → NMe₂* + SiF(CH₃)₃. NMe₂ is dimethylamide. Si goes to a bridging F of the same Al atom. The path also pulls the metal atom from its site. In r²SCAN+rVV10 this path's own products lie 0.4 eV above the saddle. No path was converged up to one of its minima, so a higher saddle may lie there. Its path ends far above the lowest product."}, {"member": "fluorinated β-Ga₂O₃(010), with 11.6 F per nm²", "note": "F* + Si(CH₃)₃(NMe₂) → NMe₂* + SiF(CH₃)₃. NMe₂ is dimethylamide. Si goes to a bridging F of the same Ga atom. A rearrangement probably hides the desorption's cost, so it may be far too low. It's on the prepared surface, which can rebuild to a lower form. Its own record lists a doubt.", "r²SCAN+rVV10": 1.03, "HSE06-D3(BJ)": 0.97, "rev-vdW-DF2": 1.03, "RPBE": 1.08}, {"member": "α-AlF₃(01-12) at its fivefold site", "note": "F* + Si(CH₃)₃(NMe₂) → NMe₂* + SiF(CH₃)₃. NMe₂ is dimethylamide. Si goes to a terminal F that isn't bonded to that Al atom. In r²SCAN+rVV10 this path's own products lie 1.1 eV above the saddle. Its path ends far above the lowest product."}, {"member": "α-AlF₃(01-12) at its sixfold site", "note": "F* + Si(CH₃)₃(NMe₂) → NMe₂* + SiF(CH₃)₃. NMe₂ is dimethylamide. Si goes to a terminal F of the same Al atom. The path starts after a move of one of the surface's F, whose barrier is unknown. In r²SCAN+rVV10 this path's own products lie 0.7 eV above the saddle. Its rise runs up to a product that has a lower form."}, {"member": "α-AlF₃(01-12) with one added AlF₃ unit", "note": "F* + Si(CH₃)₃(NMe₂) → NMe₂* + SiF(CH₃)₃. NMe₂ is dimethylamide. Si goes to a bridging F of the same Al atom. In r²SCAN+rVV10 this path's own products lie 1.1 eV above the saddle. Its path ends far above the lowest product."}, {"member": "α-cristobalite SiO₂(101) with 4.9 F per nm²", "note": "F* + Si(CH₃)₃(NMe₂) → NMe₂* + SiF(CH₃)₃. NMe₂ is dimethylamide. Si goes to a terminal F of the same Si atom.", "r²SCAN+rVV10": 1.2, "CCSD(T) on a cluster": 1.27, "HSE06-D3(BJ)": 1.21, "rev-vdW-DF2": 1.19, "RPBE": 2.23, "ωB97M-V": 1.21}, {"member": "β-Si₃N₄(0001) with 6.0 F and 6.0 NH per nm²", "note": "F* + Si(CH₃)₃(NMe₂) → NMe₂* + SiF(CH₃)₃. NMe₂ is dimethylamide. Si goes to a terminal F of the same Si atom. Its own record lists a doubt.", "r²SCAN+rVV10": 2.19, "CCSD(T) on a cluster": 2.2, "HSE06-D3(BJ)": 2.29, "rev-vdW-DF2": 2.17, "RPBE": 3.63, "ωB97M-V": 2.11}, {"member": "β-ZrF₄(100)", "note": "F* + Si(CH₃)₃(NMe₂) → NMe₂* + SiF(CH₃)₃. NMe₂ is dimethylamide. Si goes to a terminal F of the same Zr atom. Its own record lists a doubt.", "r²SCAN+rVV10": 1.45, "HSE06-D3(BJ)": 1.39, "rev-vdW-DF2": 1.36, "RPBE": 1.49, "ωB97M-V": 1.5}, {"member": "β-ZrF₄(100) with one added ZrF₄ unit", "note": "F* + Si(CH₃)₃(NMe₂) → NMe₂* + SiF(CH₃)₃. NMe₂ is dimethylamide. Si goes to a terminal F of the same Zr atom. Its path ends far above the lowest product."}], "agreement": {"margin": 0.03, "all methods but RPBE and CCSD(T) on a cluster": {"on_each_member's_sign": {"agree": 14, "disagree": 0}, "on_each_pair's_order": {"agree": 81, "disagree": 0, "too_close_to_tell": 10}}, "all methods": {"on_each_member's_sign": {"agree": 14, "disagree": 0}, "on_each_pair's_order": {"agree": 62, "disagree": 21, "too_close_to_tell": 8}}, "HSE06-D3(BJ) against r²SCAN+rVV10": {"on_each_member's_sign": {"agree": 14, "disagree": 0}, "on_each_pair's_order": {"agree": 82, "disagree": 0, "too_close_to_tell": 9}, "mean_difference": 0.005, "mean_absolute_difference_as_percent_of_the_mean_size": 4.5, "mean_absolute_difference_in_changes_between_members_as_percent_of_their_mean_size": 14.9}, "rev-vdW-DF2 against r²SCAN+rVV10": {"on_each_member's_sign": {"agree": 14, "disagree": 0}, "on_each_pair's_order": {"agree": 83, "disagree": 0, "too_close_to_tell": 8}, "mean_difference": -0.0671, "mean_absolute_difference_as_percent_of_the_mean_size": 4.9, "mean_absolute_difference_in_changes_between_members_as_percent_of_their_mean_size": 13.8}, "ωB97M-V against r²SCAN+rVV10": {"on_each_member's_sign": {"agree": 10, "disagree": 0}, "on_each_pair's_order": {"agree": 42, "disagree": 0, "too_close_to_tell": 3}, "mean_difference": 0.019, "mean_absolute_difference_as_percent_of_the_mean_size": 2.2, "mean_absolute_difference_in_changes_between_members_as_percent_of_their_mean_size": 7.5}, "RPBE against r²SCAN+rVV10": {"on_each_member's_sign": {"agree": 14, "disagree": 0}, "on_each_pair's_order": {"agree": 63, "disagree": 20, "too_close_to_tell": 8}, "mean_difference": 0.324, "mean_absolute_difference_as_percent_of_the_mean_size": 28.0, "mean_absolute_difference_in_changes_between_members_as_percent_of_their_mean_size": 86.0}, "CCSD(T) on a cluster against r²SCAN+rVV10": {"on_each_member's_sign": {"agree": 3, "disagree": 0}, "on_each_pair's_order": {"agree": 3, "disagree": 0}, "mean_difference": 0.0667, "mean_absolute_difference_as_percent_of_the_mean_size": 4.5, "mean_absolute_difference_in_changes_between_members_as_percent_of_their_mean_size": 9.9}}}, {"quantity": "the saddle's energy from the gas, in eV", "methods_and_checks": [{"for": ["HfF₄(100)", "InF₃(01-12)", "LiF(100)", "MgF₂(110)", "ScF₃(100) at its fivefold site", "ZnF₂(110)", "amorphous AlOF", "amorphous Al₂O₃ with 7.2 F per nm²", "amorphous HfF₄", "amorphous HfO₂ with 6.7 F per nm²", "fluorinated bixbyite In₂O₃(111), with 3.4 F per nm²", "fluorinated monoclinic HfO₂(-111), with 18.3 F per nm²", "fluorinated monoclinic ZrO₂(-111), with 18.0 F per nm²", "fluorinated wurtzite ZnO(10-10), with 11.9 F per nm²", "fluorinated α-Al₂O₃(0001), with 10.2 F per nm²", "fluorinated α-Al₂O₃(0001), with 15.3 F per nm²", "fluorinated β-Ga₂O₃(010), with 11.6 F per nm²", "α-AlF₃(01-12) at its fivefold site", "α-AlF₃(01-12) at its sixfold site", "α-AlF₃(01-12) with one added AlF₃ unit", "β-ZrF₄(100)", "β-ZrF₄(100) with one added ZrF₄ unit"], "about": "A model of a step in thermal atomic layer etching. Materials and reagents are varied systematically, so this pair needn't be a known or workable etch. A star marks what is bound to the surface. Each gas is the one written molecule, though some would condense or form dimers, as those of Al and Ga do strongly. Plane-wave PAW DFT on slabs in the DFT code, with no zero-point terms. A learned potential proposed the structures, r²SCAN+rVV10 converged them, and any other method is a single point on those. This sort missed our check against the temperatures at which chlorosilanes begin to exchange Cl for F on fluoride powders, which tests only an order. Over 14 cases, the path's highest point over the free reagent in r²SCAN+rVV10 put 16 of 22 like pairs (73%) in the measured order, where the mark was 75% and chance gives 50%. No other reagent or sort of surface was tested. Si(CH₃)₄, which doesn't react, lay above SiCl₄ on 5 of the 5 fluorides that have both values, where the mark was 5 of 6. No single step's measured barrier was found. RPBE has no dispersion term, so can put a state that dispersion binds, as it does a large adsorbed molecule, far too high. The methods' agreement is therefore also counted without it. A search with twice the effort and another seed led DFT to a highest saddle or a product over 0.1 eV lower in 8 of 28 repeated cases (by up to 1.19 eV), and to another sort of outcome in 3. On bare oxides alone, it found a lower one in 4 of 7. "}, {"for": ["amorphous SiO₂ with 4.1 F per nm²", "α-cristobalite SiO₂(101) with 4.9 F per nm²", "β-Si₃N₄(0001) with 6.0 F and 6.0 NH per nm²"], "about": "A model of a step in thermal atomic layer etching. Materials and reagents are varied systematically, so this pair needn't be a known or workable etch. A star marks what is bound to the surface. Each gas is the one written molecule, though some would condense or form dimers, as those of Al and Ga do strongly. Plane-wave PAW DFT on slabs in the DFT code, with no zero-point terms. A learned potential proposed the structures, r²SCAN+rVV10 converged them, and any other method is a single point on those. This sort missed our check against the temperatures at which chlorosilanes begin to exchange Cl for F on fluoride powders, which tests only an order. Over 14 cases, the path's highest point over the free reagent in r²SCAN+rVV10 put 16 of 22 like pairs (73%) in the measured order, where the mark was 75% and chance gives 50%. No other reagent or sort of surface was tested. Si(CH₃)₄, which doesn't react, lay above SiCl₄ on 5 of the 5 fluorides that have both values, where the mark was 5 of 6. No single step's measured barrier was found. RPBE has no dispersion term, so can put a state that dispersion binds, as it does a large adsorbed molecule, far too high. The methods' agreement is therefore also counted without it. A value “on a cluster” is a hybrid's on the slab, corrected to the named method on a cluster that is cut from it, and so isn't independent of that hybrid's. A search with twice the effort and another seed led DFT to a highest saddle or a product over 0.1 eV lower in 8 of 28 repeated cases (by up to 1.19 eV), and to another sort of outcome in 3. On bare oxides alone, it found a lower one in 4 of 7. "}], "members": [{"member": "HfF₄(100)", "note": "F* + Si(CH₃)₃(NMe₂) → NMe₂* + SiF(CH₃)₃. NMe₂ is dimethylamide. Si goes to a terminal F of the same Hf atom. Its own record lists a doubt.", "r²SCAN+rVV10": -0.4, "HSE06-D3(BJ)": -0.24, "rev-vdW-DF2": -0.09, "RPBE": 1.44, "ωB97M-V": -0.39}, {"member": "InF₃(01-12)", "note": "F* + Si(CH₃)₃(NMe₂) → NMe₂* + SiF(CH₃)₃. NMe₂ is dimethylamide. Si goes to a bridging F of the same In atom. Its own record lists a doubt.", "r²SCAN+rVV10": -0.25, "HSE06-D3(BJ)": -0.12, "rev-vdW-DF2": -0.09, "RPBE": 1.35}, {"member": "LiF(100)", "note": "No reliable value was found."}, {"member": "MgF₂(110)", "note": "F* + Si(CH₃)₃(NMe₂) → NMe₂* + SiF(CH₃)₃. NMe₂ is dimethylamide. Si goes to a bridging F that isn't bonded to that Mg atom. In r²SCAN+rVV10 this path's own products lie 1.0 eV above the saddle.", "r²SCAN+rVV10": 0.43, "HSE06-D3(BJ)": 0.47, "rev-vdW-DF2": 0.66, "RPBE": 2.13, "ωB97M-V": 0.45}, {"member": "ScF₃(100) at its fivefold site", "note": "F* + Si(CH₃)₃(NMe₂) → NMe₂* + SiF(CH₃)₃. NMe₂ is dimethylamide. Si goes to a terminal F that isn't bonded to that Sc atom. In r²SCAN+rVV10 this path's own products lie 0.6 eV above the saddle. Its own record lists a doubt.", "r²SCAN+rVV10": 0.1, "HSE06-D3(BJ)": 0.29, "rev-vdW-DF2": 0.44, "RPBE": 2.06, "ωB97M-V": 0.14}, {"member": "ZnF₂(110)", "note": "F* + Si(CH₃)₃(NMe₂) → NMe₂* + SiF(CH₃)₃. NMe₂ is dimethylamide. Si goes to a bridging F that isn't bonded to that Zn atom. In r²SCAN+rVV10 this path's own products lie 0.3 eV above the saddle. Its own record lists a doubt.", "r²SCAN+rVV10": -0.26, "HSE06-D3(BJ)": 0.0, "rev-vdW-DF2": 0.04, "RPBE": 1.73}, {"member": "amorphous AlOF", "note": "No reliable value was found."}, {"member": "amorphous Al₂O₃ with 7.2 F per nm²", "note": "F* + Si(CH₃)₃(NMe₂) → NMe₂* + SiF(CH₃)₃. NMe₂ is dimethylamide. Si goes to a terminal F of the same Al atom. The path starts after a move of one of the surface's F, whose barrier is unknown. In r²SCAN+rVV10 this path's own products lie 0.1 eV above the saddle. No path was converged up to one of its minima, so a higher saddle may lie there. It's on the prepared surface, which can rebuild to a lower form. Its own record lists a doubt.", "r²SCAN+rVV10": -0.22, "HSE06-D3(BJ)": -0.21, "rev-vdW-DF2": -0.09, "RPBE": 0.93, "ωB97M-V": -0.23}, {"member": "amorphous HfF₄", "note": "F* + Si(CH₃)₃(NMe₂) → NMe₂* + SiF(CH₃)₃. NMe₂ is dimethylamide. Si goes to a terminal F of the same Hf atom. Its own record lists a doubt.", "r²SCAN+rVV10": -0.32, "HSE06-D3(BJ)": -0.18, "rev-vdW-DF2": -0.04, "RPBE": 1.38, "ωB97M-V": -0.29}, {"member": "amorphous HfO₂ with 6.7 F per nm²", "note": "F* + Si(CH₃)₃(NMe₂) → NMe₂* + SiF(CH₃)₃. NMe₂ is dimethylamide. Si goes to a terminal F of the same Hf atom. No path was converged up to one of its minima, so a higher saddle may lie there. The whole face can rebuild to a lower form. Its starting surface lies 0.2 eV above its lowest form. Its own record lists a doubt.", "r²SCAN+rVV10": 0.05, "HSE06-D3(BJ)": 0.12, "rev-vdW-DF2": 0.25, "RPBE": 1.35, "ωB97M-V": 0.02}, {"member": "amorphous SiO₂ with 4.1 F per nm²", "note": "F* + Si(CH₃)₃(NMe₂) → NMe₂* + SiF(CH₃)₃. NMe₂ is dimethylamide. Si goes to a terminal F of the same Si atom. No path was converged up to one of its minima, so a higher saddle may lie there. It's on the prepared surface, which can rebuild to a lower form. Its own record lists a doubt.", "r²SCAN+rVV10": 0.53, "CCSD(T) on a cluster": 0.64, "HSE06-D3(BJ)": 0.62, "rev-vdW-DF2": 0.64, "RPBE": 1.85, "ωB97M-V": 0.5}, {"member": "fluorinated bixbyite In₂O₃(111), with 3.4 F per nm²", "note": "F* + Si(CH₃)₃(NMe₂) → NMe₂* + SiF(CH₃)₃. NMe₂ is dimethylamide. Si goes to a bridging F of the same In atom. No path was converged up to one of its minima, so a higher saddle may lie there. Its own record lists a doubt.", "r²SCAN+rVV10": 0.73, "HSE06-D3(BJ)": 0.75, "rev-vdW-DF2": 0.96, "RPBE": 2.69}, {"member": "fluorinated monoclinic HfO₂(-111), with 18.3 F per nm²", "note": "No reliable value was found."}, {"member": "fluorinated monoclinic ZrO₂(-111), with 18.0 F per nm²", "note": "F* + Si(CH₃)₃(NMe₂) → NMe₂* + SiF(CH₃)₃. NMe₂ is dimethylamide. Si goes to a terminal F of the same Zr atom. No path was converged up to one of its minima, so a higher saddle may lie there. It's on the prepared surface, which can rebuild to a lower form. Its own record lists a doubt.", "r²SCAN+rVV10": 0.53, "HSE06-D3(BJ)": 0.48, "rev-vdW-DF2": 0.61, "RPBE": 1.86}, {"member": "fluorinated wurtzite ZnO(10-10), with 11.9 F per nm²", "note": "F* + Si(CH₃)₃(NMe₂) → NMe₂* + SiF(CH₃)₃. NMe₂ is dimethylamide. Si goes to a bridging F of the same Zn atom. The total spin changes on the way. No path was converged up to one of its minima, so a higher saddle may lie there. It's on the prepared surface, which can rebuild to a lower form. The gap all but closes on the way. Its own record lists a doubt.", "r²SCAN+rVV10": -0.15, "HSE06-D3(BJ)": 0.02, "rev-vdW-DF2": 0.07, "RPBE": 1.53}, {"member": "fluorinated α-Al₂O₃(0001), with 10.2 F per nm²", "note": "F* + Si(CH₃)₃(NMe₂) → NMe₂* + SiF(CH₃)₃. NMe₂ is dimethylamide. Si goes to a terminal F of the same Al atom. In r²SCAN+rVV10 this path's own products lie 0.1 eV above the saddle. It's on the prepared surface, which can rebuild to a lower form. Its own record lists a doubt.", "r²SCAN+rVV10": -0.42, "HSE06-D3(BJ)": -0.36, "rev-vdW-DF2": -0.17, "RPBE": 1.4, "ωB97M-V": -0.46}, {"member": "fluorinated α-Al₂O₃(0001), with 15.3 F per nm²", "note": "F* + Si(CH₃)₃(NMe₂) → NMe₂* + SiF(CH₃)₃. NMe₂ is dimethylamide. Si goes to a bridging F of the same Al atom. The path also pulls the metal atom from its site. In r²SCAN+rVV10 this path's own products lie 0.4 eV above the saddle. No path was converged up to one of its minima, so a higher saddle may lie there. Its path ends far above the lowest product."}, {"member": "fluorinated β-Ga₂O₃(010), with 11.6 F per nm²", "note": "F* + Si(CH₃)₃(NMe₂) → NMe₂* + SiF(CH₃)₃. NMe₂ is dimethylamide. Si goes to a bridging F of the same Ga atom. It's on the prepared surface, which can rebuild to a lower form. Its own record lists a doubt.", "r²SCAN+rVV10": -0.82, "HSE06-D3(BJ)": -0.73, "rev-vdW-DF2": -0.52, "RPBE": 1.02}, {"member": "α-AlF₃(01-12) at its fivefold site", "note": "F* + Si(CH₃)₃(NMe₂) → NMe₂* + SiF(CH₃)₃. NMe₂ is dimethylamide. Si goes to a terminal F that isn't bonded to that Al atom. In r²SCAN+rVV10 this path's own products lie 1.1 eV above the saddle. Its own record lists a doubt.", "r²SCAN+rVV10": -0.1, "HSE06-D3(BJ)": 0.15, "rev-vdW-DF2": 0.17, "RPBE": 1.85, "ωB97M-V": -0.07}, {"member": "α-AlF₃(01-12) at its sixfold site", "note": "F* + Si(CH₃)₃(NMe₂) → NMe₂* + SiF(CH₃)₃. NMe₂ is dimethylamide. Si goes to a terminal F of the same Al atom. The path starts after a move of one of the surface's F, whose barrier is unknown. In r²SCAN+rVV10 this path's own products lie 0.7 eV above the saddle. Its own record lists a doubt.", "r²SCAN+rVV10": -0.49, "HSE06-D3(BJ)": -0.27, "rev-vdW-DF2": -0.27, "RPBE": 1.27, "ωB97M-V": -0.48}, {"member": "α-AlF₃(01-12) with one added AlF₃ unit", "note": "F* + Si(CH₃)₃(NMe₂) → NMe₂* + SiF(CH₃)₃. NMe₂ is dimethylamide. Si goes to a bridging F of the same Al atom. In r²SCAN+rVV10 this path's own products lie 1.1 eV above the saddle. Its path ends far above the lowest product."}, {"member": "α-cristobalite SiO₂(101) with 4.9 F per nm²", "note": "F* + Si(CH₃)₃(NMe₂) → NMe₂* + SiF(CH₃)₃. NMe₂ is dimethylamide. Si goes to a terminal F of the same Si atom.", "r²SCAN+rVV10": 0.62, "CCSD(T) on a cluster": 0.71, "HSE06-D3(BJ)": 0.71, "rev-vdW-DF2": 0.74, "RPBE": 2.23, "ωB97M-V": 0.57}, {"member": "β-Si₃N₄(0001) with 6.0 F and 6.0 NH per nm²", "note": "F* + Si(CH₃)₃(NMe₂) → NMe₂* + SiF(CH₃)₃. NMe₂ is dimethylamide. Si goes to a terminal F of the same Si atom. Its own record lists a doubt.", "r²SCAN+rVV10": 1.67, "CCSD(T) on a cluster": 1.64, "HSE06-D3(BJ)": 1.72, "rev-vdW-DF2": 1.73, "RPBE": 3.63, "ωB97M-V": 1.55}, {"member": "β-ZrF₄(100)", "note": "F* + Si(CH₃)₃(NMe₂) → NMe₂* + SiF(CH₃)₃. NMe₂ is dimethylamide. Si goes to a terminal F of the same Zr atom. Its own record lists a doubt.", "r²SCAN+rVV10": -0.3, "HSE06-D3(BJ)": -0.17, "rev-vdW-DF2": -0.01, "RPBE": 1.49, "ωB97M-V": -0.26}, {"member": "β-ZrF₄(100) with one added ZrF₄ unit", "note": "F* + Si(CH₃)₃(NMe₂) → NMe₂* + SiF(CH₃)₃. NMe₂ is dimethylamide. Si goes to a terminal F of the same Zr atom. Its starting surface lies 0.1 eV above its lowest form. Its own record lists a doubt.", "r²SCAN+rVV10": -0.29, "HSE06-D3(BJ)": -0.17, "rev-vdW-DF2": -0.09, "RPBE": 0.96, "ωB97M-V": -0.22}], "agreement": {"margin": 0.03, "all methods but RPBE and CCSD(T) on a cluster": {"on_each_member's_sign": {"agree": 15, "disagree": 3, "too_close_to_tell": 2}, "on_each_pair's_order": {"agree": 166, "disagree": 10, "too_close_to_tell": 14}}, "all methods": {"on_each_member's_sign": {"agree": 7, "disagree": 12, "too_close_to_tell": 1}, "on_each_pair's_order": {"agree": 146, "disagree": 31, "too_close_to_tell": 13}}, "HSE06-D3(BJ) against r²SCAN+rVV10": {"on_each_member's_sign": {"agree": 17, "disagree": 1, "too_close_to_tell": 2}, "on_each_pair's_order": {"agree": 172, "disagree": 4, "too_close_to_tell": 14}, "mean_difference": 0.112, "mean_absolute_difference_as_percent_of_the_mean_size": 27.0, "mean_absolute_difference_in_changes_between_members_as_percent_of_their_mean_size": 15.4}, "rev-vdW-DF2 against r²SCAN+rVV10": {"on_each_member's_sign": {"agree": 16, "disagree": 3, "too_close_to_tell": 1}, "on_each_pair's_order": {"agree": 169, "disagree": 6, "too_close_to_tell": 15}, "mean_difference": 0.215, "mean_absolute_difference_as_percent_of_the_mean_size": 49.5, "mean_absolute_difference_in_changes_between_members_as_percent_of_their_mean_size": 15.5}, "ωB97M-V against r²SCAN+rVV10": {"on_each_member's_sign": {"agree": 13, "disagree": 0, "too_close_to_tell": 1}, "on_each_pair's_order": {"agree": 84, "disagree": 0, "too_close_to_tell": 7}, "mean_difference": -0.00214, "mean_absolute_difference_as_percent_of_the_mean_size": 8.9, "mean_absolute_difference_in_changes_between_members_as_percent_of_their_mean_size": 8.9}, "RPBE against r²SCAN+rVV10": {"on_each_member's_sign": {"agree": 8, "disagree": 12}, "on_each_pair's_order": {"agree": 149, "disagree": 26, "too_close_to_tell": 15}, "mean_difference": 1.68, "mean_absolute_difference_as_percent_of_the_mean_size": 386.1, "mean_absolute_difference_in_changes_between_members_as_percent_of_their_mean_size": 49.7}, "CCSD(T) on a cluster against r²SCAN+rVV10": {"on_each_member's_sign": {"agree": 3, "disagree": 0}, "on_each_pair's_order": {"agree": 3, "disagree": 0}, "mean_difference": 0.0567, "mean_absolute_difference_as_percent_of_the_mean_size": 8.2, "mean_absolute_difference_in_changes_between_members_as_percent_of_their_mean_size": 12.3}}}, {"quantity": "the adsorption energy, in eV", "methods_and_checks": [{"for": ["HfF₄(100)", "InF₃(01-12)", "LiF(100)", "MgF₂(110)", "ScF₃(100) at its fivefold site", "ZnF₂(110)", "amorphous AlOF", "amorphous Al₂O₃ with 7.2 F per nm²", "amorphous HfF₄", "amorphous HfO₂ with 6.7 F per nm²", "fluorinated bixbyite In₂O₃(111), with 3.4 F per nm²", "fluorinated monoclinic HfO₂(-111), with 18.3 F per nm²", "fluorinated monoclinic ZrO₂(-111), with 18.0 F per nm²", "fluorinated wurtzite ZnO(10-10), with 11.9 F per nm²", "fluorinated α-Al₂O₃(0001), with 10.2 F per nm²", "fluorinated α-Al₂O₃(0001), with 15.3 F per nm²", "fluorinated β-Ga₂O₃(010), with 11.6 F per nm²", "α-AlF₃(01-12) at its fivefold site", "α-AlF₃(01-12) at its sixfold site", "α-AlF₃(01-12) with one added AlF₃ unit", "β-ZrF₄(100)", "β-ZrF₄(100) with one added ZrF₄ unit"], "about": "A model of a step in thermal atomic layer etching. Materials and reagents are varied systematically, so this pair needn't be a known or workable etch. A star marks what is bound to the surface. Each gas is the one written molecule, though some would condense or form dimers, as those of Al and Ga do strongly. Plane-wave PAW DFT on slabs in the DFT code, with no zero-point terms. A learned potential proposed the structures, r²SCAN+rVV10 converged them, and any other method is a single point on those. This sort missed our check against the temperatures at which chlorosilanes begin to exchange Cl for F on fluoride powders, which tests only an order. Over 14 cases, the path's highest point over the free reagent in r²SCAN+rVV10 put 16 of 22 like pairs (73%) in the measured order, where the mark was 75% and chance gives 50%. No other reagent or sort of surface was tested. Si(CH₃)₄, which doesn't react, lay above SiCl₄ on 5 of the 5 fluorides that have both values, where the mark was 5 of 6. No single step's measured barrier was found. RPBE has no dispersion term, so can put a state that dispersion binds, as it does a large adsorbed molecule, far too high. The methods' agreement is therefore also counted without it. A search with twice the effort and another seed led DFT to a highest saddle or a product over 0.1 eV lower in 8 of 28 repeated cases (by up to 1.19 eV), and to another sort of outcome in 3. On bare oxides alone, it found a lower one in 4 of 7. "}, {"for": ["amorphous SiO₂ with 4.1 F per nm²", "α-cristobalite SiO₂(101) with 4.9 F per nm²", "β-Si₃N₄(0001) with 6.0 F and 6.0 NH per nm²"], "about": "A model of a step in thermal atomic layer etching. Materials and reagents are varied systematically, so this pair needn't be a known or workable etch. A star marks what is bound to the surface. Each gas is the one written molecule, though some would condense or form dimers, as those of Al and Ga do strongly. Plane-wave PAW DFT on slabs in the DFT code, with no zero-point terms. A learned potential proposed the structures, r²SCAN+rVV10 converged them, and any other method is a single point on those. This sort missed our check against the temperatures at which chlorosilanes begin to exchange Cl for F on fluoride powders, which tests only an order. Over 14 cases, the path's highest point over the free reagent in r²SCAN+rVV10 put 16 of 22 like pairs (73%) in the measured order, where the mark was 75% and chance gives 50%. No other reagent or sort of surface was tested. Si(CH₃)₄, which doesn't react, lay above SiCl₄ on 5 of the 5 fluorides that have both values, where the mark was 5 of 6. No single step's measured barrier was found. RPBE has no dispersion term, so can put a state that dispersion binds, as it does a large adsorbed molecule, far too high. The methods' agreement is therefore also counted without it. A value “on a cluster” is a hybrid's on the slab, corrected to the named method on a cluster that is cut from it, and so isn't independent of that hybrid's. A search with twice the effort and another seed led DFT to a highest saddle or a product over 0.1 eV lower in 8 of 28 repeated cases (by up to 1.19 eV), and to another sort of outcome in 3. On bare oxides alone, it found a lower one in 4 of 7. "}], "members": [{"member": "HfF₄(100)", "note": "F* + Si(CH₃)₃(NMe₂) → NMe₂* + SiF(CH₃)₃. NMe₂ is dimethylamide. Its own record lists a doubt.", "r²SCAN+rVV10": -1.85, "HSE06-D3(BJ)": -1.64, "rev-vdW-DF2": -1.45, "RPBE": 0.26, "ωB97M-V": -1.89}, {"member": "InF₃(01-12)", "note": "F* + Si(CH₃)₃(NMe₂) → NMe₂* + SiF(CH₃)₃. NMe₂ is dimethylamide. Its own record lists a doubt.", "r²SCAN+rVV10": -1.13, "HSE06-D3(BJ)": -0.97, "rev-vdW-DF2": -0.9, "RPBE": 0.48}, {"member": "LiF(100)", "note": "F* + Si(CH₃)₃(NMe₂) → NMe₂* + SiF(CH₃)₃. NMe₂ is dimethylamide. Its own record lists a doubt.", "r²SCAN+rVV10": -0.61, "HSE06-D3(BJ)": -0.84, "rev-vdW-DF2": -0.46, "RPBE": 0.43, "ωB97M-V": -0.6}, {"member": "MgF₂(110)", "note": "F* + Si(CH₃)₃(NMe₂) → NMe₂* + SiF(CH₃)₃. NMe₂ is dimethylamide.", "r²SCAN+rVV10": -1.37, "HSE06-D3(BJ)": -1.35, "rev-vdW-DF2": -1.09, "RPBE": 0.27, "ωB97M-V": -1.36}, {"member": "ScF₃(100) at its fivefold site", "note": "F* + Si(CH₃)₃(NMe₂) → NMe₂* + SiF(CH₃)₃. NMe₂ is dimethylamide. Its own record lists a doubt.", "r²SCAN+rVV10": -1.77, "HSE06-D3(BJ)": -1.66, "rev-vdW-DF2": -1.4, "RPBE": 0.11, "ωB97M-V": -1.8}, {"member": "ZnF₂(110)", "note": "F* + Si(CH₃)₃(NMe₂) → NMe₂* + SiF(CH₃)₃. NMe₂ is dimethylamide. Its own record lists a doubt.", "r²SCAN+rVV10": -1.7, "HSE06-D3(BJ)": -1.46, "rev-vdW-DF2": -1.39, "RPBE": 0.16}, {"member": "amorphous AlOF", "note": "F* + Si(CH₃)₃(NMe₂) → NMe₂* + SiF(CH₃)₃. NMe₂ is dimethylamide. Its starting surface lies 0.2 eV above its lowest form. Its own record lists a doubt.", "r²SCAN+rVV10": -2.34, "HSE06-D3(BJ)": -2.3, "rev-vdW-DF2": -2.21, "RPBE": -1.13, "ωB97M-V": -2.38}, {"member": "amorphous Al₂O₃ with 7.2 F per nm²", "note": "F* + Si(CH₃)₃(NMe₂) → NMe₂* + SiF(CH₃)₃. NMe₂ is dimethylamide. It's on the prepared surface, which can rebuild to a lower form. Its own record lists a doubt.", "r²SCAN+rVV10": -1.79, "HSE06-D3(BJ)": -1.83, "rev-vdW-DF2": -1.69, "RPBE": -0.59, "ωB97M-V": -1.87}, {"member": "amorphous HfF₄", "note": "F* + Si(CH₃)₃(NMe₂) → NMe₂* + SiF(CH₃)₃. NMe₂ is dimethylamide. Its own record lists a doubt.", "r²SCAN+rVV10": -1.72, "HSE06-D3(BJ)": -1.56, "rev-vdW-DF2": -1.38, "RPBE": -0.01, "ωB97M-V": -1.71}, {"member": "amorphous HfO₂ with 6.7 F per nm²", "note": "F* + Si(CH₃)₃(NMe₂) → NMe₂* + SiF(CH₃)₃. NMe₂ is dimethylamide. The whole face can rebuild to a lower form. Its starting surface lies 0.2 eV above its lowest form. Its own record lists a doubt.", "r²SCAN+rVV10": -1.56, "HSE06-D3(BJ)": -1.67, "rev-vdW-DF2": -1.28, "RPBE": 0.31, "ωB97M-V": -1.67}, {"member": "amorphous SiO₂ with 4.1 F per nm²", "note": "F* + Si(CH₃)₃(NMe₂) → NMe₂* + SiF(CH₃)₃. NMe₂ is dimethylamide. It's on the prepared surface, which can rebuild to a lower form. Its own record lists a doubt.", "r²SCAN+rVV10": -0.55, "CCSD(T) on a cluster": -0.56, "HSE06-D3(BJ)": -0.62, "rev-vdW-DF2": -0.45, "RPBE": 0.53, "ωB97M-V": -0.58}, {"member": "fluorinated bixbyite In₂O₃(111), with 3.4 F per nm²", "note": "F* + Si(CH₃)₃(NMe₂) → NMe₂* + SiF(CH₃)₃. NMe₂ is dimethylamide. Its own record lists a doubt.", "r²SCAN+rVV10": -1.37, "HSE06-D3(BJ)": -1.36, "rev-vdW-DF2": -1.06, "RPBE": 0.5}, {"member": "fluorinated monoclinic HfO₂(-111), with 18.3 F per nm²", "note": "F* + Si(CH₃)₃(NMe₂) → NMe₂* + SiF(CH₃)₃. NMe₂ is dimethylamide. It's on the prepared surface, which can rebuild to a lower form. Its own record lists a doubt. In the adsorbed complex, from which the barrier counts, Hf107 has moved 1.2 Å from its site and let go of O79, O89, O91 and F95, and F132 has swung aside to bridge to it. No path straight on from that complex was calculated, so the exchange may be easier there. ", "r²SCAN+rVV10": -1.39, "HSE06-D3(BJ)": -1.45, "rev-vdW-DF2": -1.29, "RPBE": -0.37, "ωB97M-V": -1.52}, {"member": "fluorinated monoclinic ZrO₂(-111), with 18.0 F per nm²", "note": "F* + Si(CH₃)₃(NMe₂) → NMe₂* + SiF(CH₃)₃. NMe₂ is dimethylamide. It's on the prepared surface, which can rebuild to a lower form. Its own record lists a doubt. In the adsorbed complex, from which the barrier counts, Zr107 has moved 1.2 Å from its site and let go of O80, O88, O91 and F95, and F132 has swung aside to bridge to it. No path straight on from that complex was calculated, so the exchange may be easier there. ", "r²SCAN+rVV10": -1.3, "HSE06-D3(BJ)": -1.3, "rev-vdW-DF2": -1.17, "RPBE": -0.26}, {"member": "fluorinated wurtzite ZnO(10-10), with 11.9 F per nm²", "note": "F* + Si(CH₃)₃(NMe₂) → NMe₂* + SiF(CH₃)₃. NMe₂ is dimethylamide. It's on the prepared surface, which can rebuild to a lower form. The gap all but closes on the way. Its own record lists a doubt.", "r²SCAN+rVV10": -1.62, "HSE06-D3(BJ)": -1.54, "rev-vdW-DF2": -1.45, "RPBE": -0.43}, {"member": "fluorinated α-Al₂O₃(0001), with 10.2 F per nm²", "note": "F* + Si(CH₃)₃(NMe₂) → NMe₂* + SiF(CH₃)₃. NMe₂ is dimethylamide. It's on the prepared surface, which can rebuild to a lower form. Its own record lists a doubt.", "r²SCAN+rVV10": -1.66, "HSE06-D3(BJ)": -1.58, "rev-vdW-DF2": -1.35, "RPBE": 0.2, "ωB97M-V": -1.71}, {"member": "fluorinated α-Al₂O₃(0001), with 15.3 F per nm²", "note": "F* + Si(CH₃)₃(NMe₂) → NMe₂* + SiF(CH₃)₃. NMe₂ is dimethylamide. Its own record lists a doubt.", "r²SCAN+rVV10": -0.49, "HSE06-D3(BJ)": -0.59, "rev-vdW-DF2": -0.42, "RPBE": 0.32, "ωB97M-V": -0.54}, {"member": "fluorinated β-Ga₂O₃(010), with 11.6 F per nm²", "note": "F* + Si(CH₃)₃(NMe₂) → NMe₂* + SiF(CH₃)₃. NMe₂ is dimethylamide. It's on the prepared surface, which can rebuild to a lower form. Its own record lists a doubt.", "r²SCAN+rVV10": -1.85, "HSE06-D3(BJ)": -1.71, "rev-vdW-DF2": -1.55, "RPBE": -0.05}, {"member": "α-AlF₃(01-12) at its fivefold site", "note": "F* + Si(CH₃)₃(NMe₂) → NMe₂* + SiF(CH₃)₃. NMe₂ is dimethylamide. Its own record lists a doubt.", "r²SCAN+rVV10": -1.56, "HSE06-D3(BJ)": -1.34, "rev-vdW-DF2": -1.19, "RPBE": 0.55, "ωB97M-V": -1.56}, {"member": "α-AlF₃(01-12) at its sixfold site", "note": "F* + Si(CH₃)₃(NMe₂) → NMe₂* + SiF(CH₃)₃. NMe₂ is dimethylamide. Its own record lists a doubt.", "r²SCAN+rVV10": -1.56, "HSE06-D3(BJ)": -1.34, "rev-vdW-DF2": -1.19, "RPBE": 0.55, "ωB97M-V": -1.56}, {"member": "α-AlF₃(01-12) with one added AlF₃ unit", "note": "F* + Si(CH₃)₃(NMe₂) → NMe₂* + SiF(CH₃)₃. NMe₂ is dimethylamide. Its own record lists a doubt.", "r²SCAN+rVV10": -1.47, "HSE06-D3(BJ)": -1.41, "rev-vdW-DF2": -1.4, "RPBE": -0.5, "ωB97M-V": -1.5}, {"member": "α-cristobalite SiO₂(101) with 4.9 F per nm²", "note": "F* + Si(CH₃)₃(NMe₂) → NMe₂* + SiF(CH₃)₃. NMe₂ is dimethylamide.", "r²SCAN+rVV10": -0.58, "CCSD(T) on a cluster": -0.56, "HSE06-D3(BJ)": -0.49, "rev-vdW-DF2": -0.45, "RPBE": 0.91, "ωB97M-V": -0.64}, {"member": "β-Si₃N₄(0001) with 6.0 F and 6.0 NH per nm²", "note": "F* + Si(CH₃)₃(NMe₂) → NMe₂* + SiF(CH₃)₃. NMe₂ is dimethylamide. Its own record lists a doubt.", "r²SCAN+rVV10": -0.52, "CCSD(T) on a cluster": -0.56, "HSE06-D3(BJ)": -0.57, "rev-vdW-DF2": -0.43, "RPBE": 0.38, "ωB97M-V": -0.57}, {"member": "β-ZrF₄(100)", "note": "F* + Si(CH₃)₃(NMe₂) → NMe₂* + SiF(CH₃)₃. NMe₂ is dimethylamide. Its own record lists a doubt.", "r²SCAN+rVV10": -1.75, "HSE06-D3(BJ)": -1.56, "rev-vdW-DF2": -1.38, "RPBE": 0.31, "ωB97M-V": -1.76}, {"member": "β-ZrF₄(100) with one added ZrF₄ unit", "note": "F* + Si(CH₃)₃(NMe₂) → NMe₂* + SiF(CH₃)₃. NMe₂ is dimethylamide. Its starting surface lies 0.1 eV above its lowest form. Its own record lists a doubt.", "r²SCAN+rVV10": -1.71, "HSE06-D3(BJ)": -1.54, "rev-vdW-DF2": -1.33, "RPBE": 0.4, "ωB97M-V": -1.73}], "agreement": {"margin": 0.03, "all methods but RPBE and CCSD(T) on a cluster": {"on_each_member's_sign": {"agree": 25, "disagree": 0}, "on_each_pair's_order": {"agree": 230, "disagree": 31, "too_close_to_tell": 39}}, "all methods": {"on_each_member's_sign": {"agree": 7, "disagree": 17, "too_close_to_tell": 1}, "on_each_pair's_order": {"agree": 179, "disagree": 94, "too_close_to_tell": 27}}, "HSE06-D3(BJ) against r²SCAN+rVV10": {"on_each_member's_sign": {"agree": 25, "disagree": 0}, "on_each_pair's_order": {"agree": 250, "disagree": 18, "too_close_to_tell": 32}, "mean_difference": 0.0616, "mean_absolute_difference_as_percent_of_the_mean_size": 8.1, "mean_absolute_difference_in_changes_between_members_as_percent_of_their_mean_size": 26.5}, "rev-vdW-DF2 against r²SCAN+rVV10": {"on_each_member's_sign": {"agree": 25, "disagree": 0}, "on_each_pair's_order": {"agree": 247, "disagree": 17, "too_close_to_tell": 36}, "mean_difference": 0.234, "mean_absolute_difference_as_percent_of_the_mean_size": 16.6, "mean_absolute_difference_in_changes_between_members_as_percent_of_their_mean_size": 25.1}, "ωB97M-V against r²SCAN+rVV10": {"on_each_member's_sign": {"agree": 19, "disagree": 0}, "on_each_pair's_order": {"agree": 152, "disagree": 0, "too_close_to_tell": 19}, "mean_difference": -0.0368, "mean_absolute_difference_as_percent_of_the_mean_size": 2.9, "mean_absolute_difference_in_changes_between_members_as_percent_of_their_mean_size": 7.3}, "RPBE against r²SCAN+rVV10": {"on_each_member's_sign": {"agree": 7, "disagree": 17, "too_close_to_tell": 1}, "on_each_pair's_order": {"agree": 191, "disagree": 82, "too_close_to_tell": 27}, "mean_difference": 1.54, "mean_absolute_difference_as_percent_of_the_mean_size": 109.5, "mean_absolute_difference_in_changes_between_members_as_percent_of_their_mean_size": 95.8}, "CCSD(T) on a cluster against r²SCAN+rVV10": {"on_each_member's_sign": {"agree": 3, "disagree": 0}, "on_each_pair's_order": {"agree": 0, "disagree": 0, "too_close_to_tell": 3}, "mean_difference": -0.01, "mean_absolute_difference_as_percent_of_the_mean_size": 4.2, "mean_absolute_difference_in_changes_between_members_as_percent_of_their_mean_size": 100.0}}}, {"quantity": "the reaction energy, in eV", "methods_and_checks": [{"for": ["HfF₄(100)", "InF₃(01-12)", "LiF(100)", "MgF₂(110)", "ScF₃(100) at its fivefold site", "ZnF₂(110)", "amorphous AlOF", "amorphous Al₂O₃ with 7.2 F per nm²", "amorphous HfF₄", "amorphous HfO₂ with 6.7 F per nm²", "fluorinated bixbyite In₂O₃(111), with 3.4 F per nm²", "fluorinated monoclinic HfO₂(-111), with 18.3 F per nm²", "fluorinated monoclinic ZrO₂(-111), with 18.0 F per nm²", "fluorinated wurtzite ZnO(10-10), with 11.9 F per nm²", "fluorinated α-Al₂O₃(0001), with 10.2 F per nm²", "fluorinated α-Al₂O₃(0001), with 15.3 F per nm²", "fluorinated β-Ga₂O₃(010), with 11.6 F per nm²", "α-AlF₃(01-12) at its fivefold site", "α-AlF₃(01-12) at its sixfold site", "α-AlF₃(01-12) with one added AlF₃ unit", "β-ZrF₄(100)", "β-ZrF₄(100) with one added ZrF₄ unit"], "about": "A model of a step in thermal atomic layer etching. Materials and reagents are varied systematically, so this pair needn't be a known or workable etch. A star marks what is bound to the surface. Each gas is the one written molecule, though some would condense or form dimers, as those of Al and Ga do strongly. Plane-wave PAW DFT on slabs in the DFT code, with no zero-point terms. A learned potential proposed the structures, r²SCAN+rVV10 converged them, and any other method is a single point on those. This sort missed our check against the temperatures at which chlorosilanes begin to exchange Cl for F on fluoride powders, which tests only an order. Over 14 cases, the path's highest point over the free reagent in r²SCAN+rVV10 put 16 of 22 like pairs (73%) in the measured order, where the mark was 75% and chance gives 50%. No other reagent or sort of surface was tested. Si(CH₃)₄, which doesn't react, lay above SiCl₄ on 5 of the 5 fluorides that have both values, where the mark was 5 of 6. No single step's measured barrier was found. RPBE has no dispersion term, so can put a state that dispersion binds, as it does a large adsorbed molecule, far too high. The methods' agreement is therefore also counted without it. A search with twice the effort and another seed led DFT to a highest saddle or a product over 0.1 eV lower in 8 of 28 repeated cases (by up to 1.19 eV), and to another sort of outcome in 3. On bare oxides alone, it found a lower one in 4 of 7. "}, {"for": ["amorphous SiO₂ with 4.1 F per nm²", "α-cristobalite SiO₂(101) with 4.9 F per nm²", "β-Si₃N₄(0001) with 6.0 F and 6.0 NH per nm²"], "about": "A model of a step in thermal atomic layer etching. Materials and reagents are varied systematically, so this pair needn't be a known or workable etch. A star marks what is bound to the surface. Each gas is the one written molecule, though some would condense or form dimers, as those of Al and Ga do strongly. Plane-wave PAW DFT on slabs in the DFT code, with no zero-point terms. A learned potential proposed the structures, r²SCAN+rVV10 converged them, and any other method is a single point on those. This sort missed our check against the temperatures at which chlorosilanes begin to exchange Cl for F on fluoride powders, which tests only an order. Over 14 cases, the path's highest point over the free reagent in r²SCAN+rVV10 put 16 of 22 like pairs (73%) in the measured order, where the mark was 75% and chance gives 50%. No other reagent or sort of surface was tested. Si(CH₃)₄, which doesn't react, lay above SiCl₄ on 5 of the 5 fluorides that have both values, where the mark was 5 of 6. No single step's measured barrier was found. RPBE has no dispersion term, so can put a state that dispersion binds, as it does a large adsorbed molecule, far too high. The methods' agreement is therefore also counted without it. A value “on a cluster” is a hybrid's on the slab, corrected to the named method on a cluster that is cut from it, and so isn't independent of that hybrid's. A search with twice the effort and another seed led DFT to a highest saddle or a product over 0.1 eV lower in 8 of 28 repeated cases (by up to 1.19 eV), and to another sort of outcome in 3. On bare oxides alone, it found a lower one in 4 of 7. "}], "members": [{"member": "HfF₄(100)", "note": "F* + Si(CH₃)₃(NMe₂) → NMe₂* + SiF(CH₃)₃. NMe₂ is dimethylamide. The surface after is in the lowest form that was found with the ligand on that atom, and not the path's own. Its own record lists a doubt.", "r²SCAN+rVV10": -0.43, "rev-vdW-DF2": -0.32, "RPBE": -0.03, "HSE06-D3(BJ)": -0.39, "ωB97M-V": -0.36}, {"member": "InF₃(01-12)", "note": "F* + Si(CH₃)₃(NMe₂) → NMe₂* + SiF(CH₃)₃. NMe₂ is dimethylamide. Its own record lists a doubt.", "r²SCAN+rVV10": -0.83, "HSE06-D3(BJ)": -0.81, "rev-vdW-DF2": -0.84, "RPBE": -0.39}, {"member": "LiF(100)", "note": "F* + Si(CH₃)₃(NMe₂) → NMe₂* + SiF(CH₃)₃. NMe₂ is dimethylamide. The surface after is in the lowest form that was found with the ligand on that atom, and not the path's own. Its own record lists a doubt.", "r²SCAN+rVV10": 1.88, "rev-vdW-DF2": 1.88, "RPBE": 1.96, "HSE06-D3(BJ)": 1.77, "ωB97M-V": 1.89}, {"member": "MgF₂(110)", "note": "F* + Si(CH₃)₃(NMe₂) → NMe₂* + SiF(CH₃)₃. NMe₂ is dimethylamide.", "r²SCAN+rVV10": 1.38, "HSE06-D3(BJ)": 1.37, "rev-vdW-DF2": 1.4, "RPBE": 1.72, "ωB97M-V": 1.37}, {"member": "ScF₃(100) at its fivefold site", "note": "F* + Si(CH₃)₃(NMe₂) → NMe₂* + SiF(CH₃)₃. NMe₂ is dimethylamide. The surface after is in the lowest form that was found with the ligand on that atom, and not the path's own. Its own record lists a doubt.", "r²SCAN+rVV10": -0.01, "rev-vdW-DF2": 0.14, "RPBE": 0.54, "HSE06-D3(BJ)": 0.14, "ωB97M-V": -0.01}, {"member": "ZnF₂(110)", "note": "F* + Si(CH₃)₃(NMe₂) → NMe₂* + SiF(CH₃)₃. NMe₂ is dimethylamide. The surface after is in the lowest form that was found with the ligand on that atom, and not the path's own. r²SCAN+rVV10 chose that product, and in RPBE the path's own is lower. Its own record lists a doubt.", "r²SCAN+rVV10": -0.15, "rev-vdW-DF2": -0.12, "RPBE": 0.59, "HSE06-D3(BJ)": 0.1, "ωB97M-V": -0.11}, {"member": "amorphous AlOF", "note": "F* + Si(CH₃)₃(NMe₂) → NMe₂* + SiF(CH₃)₃. NMe₂ is dimethylamide. The surfaces before and after are each in the lowest form that was found with the ligand on that atom, and not the path's own. Any moves count from a rebuilt surface, 0.21 eV below the prepared one in r²SCAN+rVV10, in which the Al atom has 4 F and 2 O as neighbours. An O and an F have also traded sites about 5 Å from that atom, which gives 0.05 eV of that gain. Its own record lists a doubt.", "r²SCAN+rVV10": -0.39, "rev-vdW-DF2": -0.34, "RPBE": 0.08, "HSE06-D3(BJ)": -0.42, "ωB97M-V": -0.42}, {"member": "amorphous Al₂O₃ with 7.2 F per nm²", "note": "F* + Si(CH₃)₃(NMe₂) → NMe₂* + SiF(CH₃)₃. NMe₂ is dimethylamide. It's on the prepared surface, which can rebuild to a lower form. The surface after is in the lowest form that was found with the ligand on that atom, and not the path's own. In that form the metal atom has moved by 3.0 Å, and the value includes that. Its own record lists a doubt.", "r²SCAN+rVV10": -0.53, "rev-vdW-DF2": -0.68, "RPBE": -0.61, "HSE06-D3(BJ)": -0.52, "ωB97M-V": -0.67}, {"member": "amorphous HfF₄", "note": "F* + Si(CH₃)₃(NMe₂) → NMe₂* + SiF(CH₃)₃. NMe₂ is dimethylamide. The surface after is in the lowest form that was found with the ligand on that atom, and not the path's own. Its own record lists a doubt.", "r²SCAN+rVV10": -0.33, "rev-vdW-DF2": -0.25, "RPBE": -0.01, "HSE06-D3(BJ)": -0.3, "ωB97M-V": -0.28}, {"member": "amorphous HfO₂ with 6.7 F per nm²", "note": "F* + Si(CH₃)₃(NMe₂) → NMe₂* + SiF(CH₃)₃. NMe₂ is dimethylamide. The whole face can rebuild to a lower form. The surfaces before and after are each in the lowest form that was found with the ligand on that atom, and not the path's own. Any moves count from a rebuilt surface, 0.21 eV below the prepared one in r²SCAN+rVV10, in which the Hf atom has 5 F and 1 O as neighbours. An O and an F beside that atom have traded sites. Its own record lists a doubt.", "r²SCAN+rVV10": -0.46, "rev-vdW-DF2": -0.4, "RPBE": 0.0, "HSE06-D3(BJ)": -0.5, "ωB97M-V": -0.47}, {"member": "amorphous SiO₂ with 4.1 F per nm²", "note": "F* + Si(CH₃)₃(NMe₂) → NMe₂* + SiF(CH₃)₃. NMe₂ is dimethylamide. It's on the prepared surface, which can rebuild to a lower form. Its own record lists a doubt.", "r²SCAN+rVV10": -0.36, "CCSD(T) on a cluster": -0.33, "HSE06-D3(BJ)": -0.38, "rev-vdW-DF2": -0.36, "RPBE": -0.3, "ωB97M-V": -0.38}, {"member": "fluorinated bixbyite In₂O₃(111), with 3.4 F per nm²", "note": "F* + Si(CH₃)₃(NMe₂) → NMe₂* + SiF(CH₃)₃. NMe₂ is dimethylamide. The surface after is in the lowest form that was found with the ligand on that atom, and not the path's own. Its own record lists a doubt.", "r²SCAN+rVV10": -0.31, "rev-vdW-DF2": -0.31, "RPBE": 0.12, "HSE06-D3(BJ)": -0.37, "ωB97M-V": -0.3}, {"member": "fluorinated monoclinic HfO₂(-111), with 18.3 F per nm²", "note": "F* + Si(CH₃)₃(NMe₂) → NMe₂* + SiF(CH₃)₃. NMe₂ is dimethylamide. It's on the prepared surface, which can rebuild to a lower form. The surface after is in the lowest form that was found with the ligand on that atom, and not the path's own. Its own record lists a doubt.", "r²SCAN+rVV10": -0.07, "rev-vdW-DF2": -0.07, "RPBE": 0.1, "HSE06-D3(BJ)": -0.15, "ωB97M-V": 0.01}, {"member": "fluorinated monoclinic ZrO₂(-111), with 18.0 F per nm²", "note": "F* + Si(CH₃)₃(NMe₂) → NMe₂* + SiF(CH₃)₃. NMe₂ is dimethylamide. It's on the prepared surface, which can rebuild to a lower form. The surface after is in the lowest form that was found with the ligand on that atom, and not the path's own. Its own record lists a doubt.", "r²SCAN+rVV10": -0.14, "rev-vdW-DF2": -0.15, "RPBE": 0.05, "HSE06-D3(BJ)": -0.21, "ωB97M-V": -0.07}, {"member": "fluorinated wurtzite ZnO(10-10), with 11.9 F per nm²", "note": "F* + Si(CH₃)₃(NMe₂) → NMe₂* + SiF(CH₃)₃. NMe₂ is dimethylamide. It's on the prepared surface, which can rebuild to a lower form. The gap all but closes on the way. The surface after is in the lowest form that was found with the ligand on that atom, and not the path's own. In that form, 1 of the surface's own O has changed site. That state's energy includes this, on which the methods can differ much. r²SCAN+rVV10 chose that product, and in RPBE the path's own is lower. Its own record lists a doubt.", "r²SCAN+rVV10": -1.17, "rev-vdW-DF2": -1.04, "RPBE": -0.38, "HSE06-D3(BJ)": -0.96, "ωB97M-V": -1.16}, {"member": "fluorinated α-Al₂O₃(0001), with 10.2 F per nm²", "note": "F* + Si(CH₃)₃(NMe₂) → NMe₂* + SiF(CH₃)₃. NMe₂ is dimethylamide. It's on the prepared surface, which can rebuild to a lower form. Its own record lists a doubt.", "r²SCAN+rVV10": -0.3, "HSE06-D3(BJ)": -0.35, "rev-vdW-DF2": -0.27, "RPBE": -0.13, "ωB97M-V": -0.32}, {"member": "fluorinated α-Al₂O₃(0001), with 15.3 F per nm²", "note": "F* + Si(CH₃)₃(NMe₂) → NMe₂* + SiF(CH₃)₃. NMe₂ is dimethylamide. The surface after is in the lowest form that was found with the ligand on that atom, and not the path's own. Its own record lists a doubt.", "r²SCAN+rVV10": 0.89, "rev-vdW-DF2": 0.95, "RPBE": 1.57, "HSE06-D3(BJ)": 0.8, "ωB97M-V": 0.82}, {"member": "fluorinated β-Ga₂O₃(010), with 11.6 F per nm²", "note": "F* + Si(CH₃)₃(NMe₂) → NMe₂* + SiF(CH₃)₃. NMe₂ is dimethylamide. It's on the prepared surface, which can rebuild to a lower form. Its own record lists a doubt.", "r²SCAN+rVV10": -1.55, "HSE06-D3(BJ)": -1.53, "rev-vdW-DF2": -1.56, "RPBE": -1.12}, {"member": "α-AlF₃(01-12) at its fivefold site", "note": "F* + Si(CH₃)₃(NMe₂) → NMe₂* + SiF(CH₃)₃. NMe₂ is dimethylamide. The surface after is in the lowest form that was found with the ligand on that atom, and not the path's own. Its own record lists a doubt.", "r²SCAN+rVV10": 0.11, "rev-vdW-DF2": 0.14, "RPBE": 0.64, "HSE06-D3(BJ)": 0.2, "ωB97M-V": 0.07}, {"member": "α-AlF₃(01-12) at its sixfold site", "note": "F* + Si(CH₃)₃(NMe₂) → NMe₂* + SiF(CH₃)₃. NMe₂ is dimethylamide. The surface after is in the lowest form that was found with the ligand on that atom, and not the path's own. Its own record lists a doubt.", "r²SCAN+rVV10": 0.0, "rev-vdW-DF2": 0.08, "RPBE": 0.52, "HSE06-D3(BJ)": 0.11, "ωB97M-V": 0.08}, {"member": "α-AlF₃(01-12) with one added AlF₃ unit", "note": "F* + Si(CH₃)₃(NMe₂) → NMe₂* + SiF(CH₃)₃. NMe₂ is dimethylamide. The surface after is in the lowest form that was found with the ligand on that atom, and not the path's own. Its own record lists a doubt.", "r²SCAN+rVV10": -0.75, "rev-vdW-DF2": -0.7, "RPBE": -0.27, "HSE06-D3(BJ)": -0.7, "ωB97M-V": -0.78}, {"member": "α-cristobalite SiO₂(101) with 4.9 F per nm²", "note": "F* + Si(CH₃)₃(NMe₂) → NMe₂* + SiF(CH₃)₃. NMe₂ is dimethylamide.", "r²SCAN+rVV10": -0.42, "CCSD(T) on a cluster": -0.4, "HSE06-D3(BJ)": -0.45, "rev-vdW-DF2": -0.41, "RPBE": -0.21, "ωB97M-V": -0.46}, {"member": "β-Si₃N₄(0001) with 6.0 F and 6.0 NH per nm²", "note": "F* + Si(CH₃)₃(NMe₂) → NMe₂* + SiF(CH₃)₃. NMe₂ is dimethylamide. Its own record lists a doubt.", "r²SCAN+rVV10": -0.13, "CCSD(T) on a cluster": -0.17, "HSE06-D3(BJ)": -0.17, "rev-vdW-DF2": -0.1, "RPBE": 0.32, "ωB97M-V": -0.19}, {"member": "β-ZrF₄(100)", "note": "F* + Si(CH₃)₃(NMe₂) → NMe₂* + SiF(CH₃)₃. NMe₂ is dimethylamide. The surface after is in the lowest form that was found with the ligand on that atom, and not the path's own. Its own record lists a doubt.", "r²SCAN+rVV10": -0.49, "rev-vdW-DF2": -0.38, "RPBE": -0.08, "HSE06-D3(BJ)": -0.46, "ωB97M-V": -0.39}, {"member": "β-ZrF₄(100) with one added ZrF₄ unit", "note": "F* + Si(CH₃)₃(NMe₂) → NMe₂* + SiF(CH₃)₃. NMe₂ is dimethylamide. The surfaces before and after are each in the lowest form that was found with the ligand on that atom, and not the path's own. In that form the metal atom has moved by 2.2 Å, and the value includes that. Any moves count from a rebuilt surface, 0.06 eV below the prepared one in r²SCAN+rVV10, in which the Zr atom has 6 F as neighbours. r²SCAN+rVV10 chose those forms, and in rev-vdW-DF2, RPBE and HSE06-D3(BJ) the path's own starting surface is lower. Its own record lists a doubt.", "r²SCAN+rVV10": -0.56, "rev-vdW-DF2": -0.7, "RPBE": -0.99, "HSE06-D3(BJ)": -0.75, "ωB97M-V": -0.41}], "agreement": {"margin": 0.03, "all methods but RPBE and CCSD(T) on a cluster": {"on_each_member's_sign": {"agree": 21, "disagree": 1, "too_close_to_tell": 3}, "on_each_pair's_order": {"agree": 261, "disagree": 11, "too_close_to_tell": 28}}, "all methods": {"on_each_member's_sign": {"agree": 14, "disagree": 6, "too_close_to_tell": 5}, "on_each_pair's_order": {"agree": 241, "disagree": 33, "too_close_to_tell": 26}}, "rev-vdW-DF2 against r²SCAN+rVV10": {"on_each_member's_sign": {"agree": 23, "disagree": 0, "too_close_to_tell": 2}, "on_each_pair's_order": {"agree": 275, "disagree": 1, "too_close_to_tell": 24}, "mean_difference": 0.0284, "mean_absolute_difference_as_percent_of_the_mean_size": 9.9, "mean_absolute_difference_in_changes_between_members_as_percent_of_their_mean_size": 10.2}, "HSE06-D3(BJ) against r²SCAN+rVV10": {"on_each_member's_sign": {"agree": 22, "disagree": 1, "too_close_to_tell": 2}, "on_each_pair's_order": {"agree": 275, "disagree": 2, "too_close_to_tell": 23}, "mean_difference": 0.0076, "mean_absolute_difference_as_percent_of_the_mean_size": 13.4, "mean_absolute_difference_in_changes_between_members_as_percent_of_their_mean_size": 15.1}, "ωB97M-V against r²SCAN+rVV10": {"on_each_member's_sign": {"agree": 20, "disagree": 0, "too_close_to_tell": 3}, "on_each_pair's_order": {"agree": 225, "disagree": 4, "too_close_to_tell": 24}, "mean_difference": 0.0087, "mean_absolute_difference_as_percent_of_the_mean_size": 10.1, "mean_absolute_difference_in_changes_between_members_as_percent_of_their_mean_size": 11.1}, "RPBE against r²SCAN+rVV10": {"on_each_member's_sign": {"agree": 14, "disagree": 6, "too_close_to_tell": 5}, "on_each_pair's_order": {"agree": 257, "disagree": 22, "too_close_to_tell": 21}, "mean_difference": 0.352, "mean_absolute_difference_as_percent_of_the_mean_size": 72.1, "mean_absolute_difference_in_changes_between_members_as_percent_of_their_mean_size": 40.0}, "CCSD(T) on a cluster against r²SCAN+rVV10": {"on_each_member's_sign": {"agree": 3, "disagree": 0}, "on_each_pair's_order": {"agree": 3, "disagree": 0}, "mean_difference": 0.00333, "mean_absolute_difference_as_percent_of_the_mean_size": 9.9, "mean_absolute_difference_in_changes_between_members_as_percent_of_their_mean_size": 24.1}}}]}